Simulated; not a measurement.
{"formula": "Mg2TiFeRh4", "space_group": "P4/mmm", "property": "optical response and colour of a metal", "method": {"name": "r²SCAN", "program": "dft", "known_error": "In our tests on 21 metals, its reflectance near 633 nm missed the measured one by 4 percentage points in the median, but by 19 to 28 in copper, TiN and AuAl₂, and in an earlier test by 38 in VN."}, "notes": ["The spectrum is that of independent particles, without local fields or spin–orbit coupling. The free electrons' damping isn't calculated, but taken as 0.1 eV. The transitions between bands are smeared by 0.1 eV, and their lifetimes, which would smooth peaks and dips, are left out.", "A reflectance is a flat surface's at normal incidence, and the colour is that of its mirror reflection in daylight. They and ε are means over polarisations. The film is free-standing and has that mean ε, and the sunlight is AM1.5G. The sphere is far smaller than the wavelength, and a value for a range is a mean over photon energy. The dip is the lowest clear local minimum from 390 to 750 nm, and its place is only rough.", "These are the figures of the magnetic order that is given, and can change much with that order. The plasma energy and colour can be far off if the moments are false.", "The lowest plasmon is taken as the first energy at which ε₁ rises through zero with an ε₂ under 2, or under 5 if that zero is sharp. The strongest peak of energy loss can lie far higher. Over 8 eV ε₁ often grazes zero, so the plasmon can be many eV wide, and another zero could have counted. Its energy hasn't been tested against measurement.", "The remaining notes are on the crystal's structure and ground state.", "r²SCAN puts the magnetic metals Cr, Fe and Co too low in energy beside many of their compounds, so one that has been made can seem unstable, most of all where that element is among its competing phases.", "r²SCAN can give a metal moments that are too large, or that the real one lacks, and can choose the wrong order."], "values": {"unscreened_plasma_energy_of_free_electrons_eV": 3.44, "least_unscreened_plasma_energy_over_polarisations_eV": 3.23, "polarisation_of_plasmon_and_onset": "none, as they are those of the mean ε", "lowest_plasmon_eV": 16.2, "interband_onset_eV": null, "reflectance_percent": {"450 nm": 57, "550 nm": 56, "633 nm": 55, "650 nm": 55}, "permittivity_at_633_nm": {"ε1": 5.3, "ε2": 25}, "dip_in_reflectance": {"wavelength_nm": 610, "reflectance_percent": 54}, "interband_ε2": {"0.5 eV": 19, "0.75 eV": 40, "1 eV": 52, "1.25 eV": 36, "1.5 eV": 30, "2 eV": 25, "3 eV": 21, "5 eV": 8.0}, "colour_CIELAB": {"L*": 80, "a*": -2, "b*": -1, "C*": 2}, "sunlight_absorbed_by_an_opaque_piece_percent": 42, "daylight_through_a_10_nm_film_percent": 16, "width_of_hyperbolic_range_eV": 0.0, "absorption_of_a_small_sphere_in_water_um2_per_um3": {"400 to 700 nm": 11, "700 to 1350 nm": 4.0}, "mean_interband_ε2_from_800_to_2500_nm": 38}, "structure": {"cell": {"a": 4.307, "c": 6.107}, "sites": [["Mg", "1a", 0, 0, 0], ["Mg", "1d", 0.5, 0.5, 0.5], ["Ti", "1b", 0, 0, 0.5], ["Fe", "1c", 0.5, 0.5, 0], ["Rh", "4i", 0, 0.5, 0.2482]], "relaxed_in": "r²SCAN", "starting_structure": "a calculated one from the Open Quantum Materials Database"}, "ground_state": {"method": "r²SCAN", "program": "dft", "energy_above_hull_meV_per_atom": 14, "magnetic_order": "ferromagnetic"}, "notes_on_the_results": {"notes": ["The free electrons' plasma energy is 3.44 eV (3.5 across c and 3.2 along c). The mean ε₁ first rises through zero at 0.47 eV, but with an ε₂ of 29 that is too damped to count as a plasmon. The lowest zero that is sharp, or has little loss, is the plasmon at 16.20 eV.", "Up to 8 eV, the mean ε₂ of the transitions between bands has a local peak of 53 at 1.0 eV. It is already over 1 at 0.3 eV, the lowest energy that is looked at, so no onset is given. A clear window, in which it stays under 1 just above the plasmon, is looked for only where the plasmon lies under 5 eV.", "The absorption of a small sphere of it in water has no strong, clear peak between 0.5 and 5 eV, but rises to 67 μm² per μm³ by 5 eV. The sphere's plasmon needs ε₁ near −3.5 and a small ε₂.", "From 1.08 eV to 1.31 eV, ε₁ is negative for one polarisation and positive for another, and that is the widest of several such stretches. But to count as hyperbolic it has to be larger in size than ε₂ in both, and no such range is 0.05 eV wide. Within that stretch it comes nearest at 1.16 eV, where ε is 9.4 + 38i across c and −3.6 + 45i along c."]}, "run_times": {"this_property": ["r²SCAN single point with independent-particle optics (8 atoms, 768 k-points, 384-point k-mesh for the optics, 127 bands, k·p interpolation between the k-points, spin-polarised): 2.2 min on 4 vCPUs (AMD EPYC)."]}}